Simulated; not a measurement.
{"material": "amorphous Al₀.₉Si₀.₁O₀.₃₄N₀.₈ on 4H-SiC", "family": "amorphous insulators on GaN and silicon carbide", "design": {"channel": "4H-SiC", "host": "Al", "guest": "Si", "share": 0.1, "nitrogen": 0.7}, "what": "one periodic stack of amorphous Al₀.₉Si₀.₁O₀.₃₄N₀.₈ and 4H-SiC(0001), with two interfaces", "formula": "Al55C120H24N55O24Si126", "method": "Quenched from the melt with the learned potential PET-MAD, and partly relaxed in r²SCAN with the channel's inner planes held. The barriers use this stack's line-up, HSE06 edges for the channel, and dielectric-dependent PBE0 edges for the vibrating glass. The channel is two mirrored halves, whose backs are capped with hydrogen and face each other across a gap.", "check_against_measurements": {"summary": "Barriers for holes were compared with 18 photoemission values from three groups, mostly of simple oxides on GaN. A change of insulator within one group's values was 0.63 eV off, against 1.03 eV for predicting no change, but among the metal oxides alone it was hardly better than predicting no change. Barriers for electrons failed the same check (1.6 eV off, no better than no change), and oxynitrides, the interface's own dipole and the other properties are unchecked.", "properties": {"barrier for holes": {"bar": "missed, with an error in a change of 0.63 eV, where 0.5 was allowed and predicting no change gives 1.03", "least_change_taken_as_resolved": "0.65 eV"}}, "failed": {"barrier for electrons": "an error in a change of 1.63 eV, against a bar of 0.50 and 1.60 for predicting no change"}}, "known_limit": "Against 12 measured cases on GaN and SiC, ten of this method's conduction edges were within about 0.8 eV, as often high as low. MgO's was about 3 eV too low, and that of an oxide of Al and Ti 1.5 eV too high. So a change in the barrier for electrons between insulators was no better than predicting none.", "caveats": ["By our own rule, a cell is partly crystallised if its cations' strongest Bragg peak is over half a perfect crystal's. Glassy ones have 0.15 to 0.4 of it, and some lie between.", "The hybrid's gaps of these glasses can miss those of real films by about 2 eV either way. Silica's is 9.9 eV against a measured 8.9 (Afanas'ev and Stesmans, 2000), and MgO's barriers on GaN are 2.3 eV for holes and 0.1 for electrons, against a measured 1.2 and 2.8 (Supardan and colleagues, 2019)."], "quench_ps": 13.8, "partly_crystallised": false, "strongest_bragg_peak_of_the_cations": 0.448, "barriers_ev": {"electrons": 0.643, "holes": 0.743}, "r2scan_gap_at_one_k_point_ev": 2.436, "largest_force_left_ev_angstrom": 0.11, "structure_from_learned_potential": {"lattice_angstrom": [[9.228, 5.328, 0.0], [-9.228, 5.328, 0.0], [0.0, 0.0, 45.237]], "sites_fractional": [["Si", 0.9973, 0.5023, 0.6058], ["Si", 0.1659, 0.8373, 0.6064], ["Si", 0.9963, 0.0003, 0.6057], ["Si", 0.167, 0.3404, 0.6073], ["Si", 0.3312, 0.6708, 0.6067], ["Si", 0.3275, 0.1666, 0.6045], ["Si", 0.4965, 0.5033, 0.6063], ["Si", 0.6642, 0.8336, 0.6063], ["Si", 0.5003, 0.0043, 0.6053], ["Si", 0.6645, 0.3392, 0.6075], ["Si", 0.8328, 0.6726, 0.6033], ["Si", 0.8359, 0.173, 0.6067], ["C", 0.1645, 0.6699, 0.592], ["C", 0.3323, 0.0024, 0.5916], ["C", 0.1628, 0.17, 0.5921], ["C", 0.3318, 0.5036, 0.5922], ["C", 0.5, 0.8365, 0.5921], ["C", 0.4968, 0.3352, 0.5928], ["C", 0.6634, 0.6686, 0.5912], ["C", 0.8306, 0.0022, 0.5925], ["C", 0.6682, 0.1732, 0.5925], ["C", 0.8305, 0.5025, 0.5918], ["C", 0.001, 0.8379, 0.5911], ["C", 0.0006, 0.337, 0.5921], ["Si", 0.1663, 0.6672, 0.5504], ["Si", 0.333, 1.0, 0.55], ["Si", 0.1657, 0.1674, 0.5502], ["Si", 0.3328, 0.5005, 0.5505], ["Si", 0.5002, 0.8336, 0.5504], ["Si", 0.4998, 0.3337, 0.5505], ["Si", 0.6655, 0.667, 0.5498], ["Si", 0.8326, 0.0003, 0.5504], ["Si", 0.6673, 0.1682, 0.5506], ["Si", 0.8327, 0.4998, 0.5501], ["Si", 0.0006, 0.8343, 0.5498], ["Si", 0.0003, 0.3339, 0.5504], ["C", 0.1667, 0.5, 0.5363], ["C", 0.3333, 0.8333, 0.5363], ["C", 0.1667, 1.0, 0.5363], ["C", 0.3333, 0.3333, 0.5363], ["C", 0.5, 0.6667, 0.5363], ["C", 0.5, 0.1667, 0.5363], ["C", 0.6667, 0.5, 0.5363], ["C", 0.8333, 0.8333, 0.5363], ["C", 0.6667, 1.0, 0.5363], ["C", 0.8333, 0.3333, 0.5363], ["C", 0.0, 0.6667, 0.5363], ["C", 0.0, 0.1667, 0.5363], ["Si", 0.1667, 0.5, 0.4945], ["Si", 0.3333, 0.8333, 0.4945], ["Si", 0.1667, 1.0, 0.4945], ["Si", 0.3333, 0.3333, 0.4945], ["Si", 0.5, 0.6667, 0.4945], ["Si", 0.5, 0.1667, 0.4945], ["Si", 0.6667, 0.5, 0.4945], ["Si", 0.8333, 0.8333, 0.4945], ["Si", 0.6667, 1.0, 0.4945], ["Si", 0.8333, 0.3333, 0.4945], ["Si", 0.0, 0.6667, 0.4945], ["Si", 0.0, 0.1667, 0.4945], ["C", 0.1667, 0.6667, 0.4805], ["C", 0.3333, 0.0, 0.4805], ["C", 0.1667, 0.1667, 0.4805], ["C", 0.3333, 0.5, 0.4805], ["C", 0.5, 0.8333, 0.4805], ["C", 0.5, 0.3333, 0.4805], ["C", 0.6667, 0.6667, 0.4805], ["C", 0.8333, 0.0, 0.4805], ["C", 0.6667, 0.1667, 0.4805], ["C", 0.8333, 0.5, 0.4805], ["C", 0.0, 0.8333, 0.4805], ["C", 0.0, 0.3333, 0.4805], ["Si", 0.1667, 0.6667, 0.4388], ["Si", 0.3333, 0.0, 0.4388], ["Si", 0.1667, 0.1667, 0.4388], ["Si", 0.3333, 0.5, 0.4388], ["Si", 0.5, 0.8333, 0.4388], ["Si", 0.5, 0.3333, 0.4388], ["Si", 0.6667, 0.6667, 0.4388], ["Si", 0.8333, 0.0, 0.4388], ["Si", 0.6667, 0.1667, 0.4388], ["Si", 0.8333, 0.5, 0.4388], ["Si", 0.0, 0.8333, 0.4388], ["Si", 0.0, 0.3333, 0.4388], ["C", 1.0, 0.5, 0.425], ["C", 0.1667, 0.8333, 0.425], ["C", 0.0, 0.0, 0.425], ["C", 0.1667, 0.3333, 0.425], ["C", 0.3333, 0.6667, 0.425], ["C", 0.3333, 0.1667, 0.425], ["C", 0.5, 0.5, 0.425], ["C", 0.6667, 0.8333, 0.425], ["C", 0.5, 1.0, 0.425], ["C", 0.6667, 0.3333, 0.425], ["C", 0.8333, 0.6667, 0.425], ["C", 0.8333, 0.1667, 0.425], ["Si", 1.0, 0.5, 0.3832], ["Si", 0.1667, 0.8333, 0.3832], ["Si", 0.0, 0.0, 0.3832], ["Si", 0.1667, 0.3333, 0.3832], ["Si", 0.3333, 0.6667, 0.3832], ["Si", 0.3333, 0.1667, 0.3832], ["Si", 0.5, 0.5, 0.3832], ["Si", 0.6667, 0.8333, 0.3832], ["Si", 0.5, 1.0, 0.3832], ["Si", 0.6667, 0.3333, 0.3832], ["Si", 0.8333, 0.6667, 0.3832], ["Si", 0.8333, 0.1667, 0.3832], ["C", 0.1667, 0.6667, 0.3692], ["C", 0.3333, 0.0, 0.3692], ["C", 0.1667, 0.1667, 0.3692], ["C", 0.3333, 0.5, 0.3692], ["C", 0.5, 0.8333, 0.3692], ["C", 0.5, 0.3333, 0.3692], ["C", 0.6667, 0.6667, 0.3692], ["C", 0.8333, 0.0, 0.3692], ["C", 0.6667, 0.1667, 0.3692], ["C", 0.8333, 0.5, 0.3692], ["C", 0.0, 0.8333, 0.3692], ["C", 0.0, 0.3333, 0.3692], ["H", 0.1667, 0.6667, 0.3456], ["H", 0.3333, 0.0, 0.3456], ["H", 0.1667, 0.1667, 0.3456], ["H", 0.3333, 0.5, 0.3456], ["H", 0.5, 0.8333, 0.3456], ["H", 0.5, 0.3333, 0.3456], ["H", 0.6667, 0.6667, 0.3456], ["H", 0.8333, 0.0, 0.3456], ["H", 0.6667, 0.1667, 0.3456], ["H", 0.8333, 0.5, 0.3456], ["H", 0.0, 0.8333, 0.3456], ["H", 0.0, 0.3333, 0.3456], ["Si", 0.0037, 0.5093, 0.9994], ["Si", 0.1788, 0.8431, 0.9966], ["Si", 0.0008, 0.0027, 0.9973], ["Si", 0.1725, 0.3413, 0.9994], ["Si", 0.341, 0.6717, 0.0006], ["Si", 0.3375, 0.1744, 0.9999], ["Si", 0.5055, 0.5089, 0.0007], ["Si", 0.6679, 0.8391, 0.0011], ["Si", 0.5071, 0.0077, 0.001], ["Si", 0.671, 0.3387, 0.9989], ["Si", 0.8363, 0.6721, 0.0003], ["Si", 0.8398, 0.1741, 1.0], ["C", 0.173, 0.6744, 0.0124], ["C", 0.338, 0.0068, 0.0135], ["C", 0.1668, 0.1706, 0.0127], ["C", 0.3364, 0.5043, 0.0146], ["C", 0.5019, 0.838, 0.0148], ["C", 0.5047, 0.3397, 0.0136], ["C", 0.6707, 0.6733, 0.0146], ["C", 0.838, 0.0059, 0.013], ["C", 0.6739, 0.173, 0.0141], ["C", 0.8367, 0.5052, 0.0138], ["C", 0.0081, 0.8401, 0.012], ["C", 0.0053, 0.3412, 0.0133], ["Si", 0.1675, 0.6685, 0.0551], ["Si", 0.3333, 0.0007, 0.0553], ["Si", 0.1662, 0.167, 0.0551], ["Si", 0.3334, 0.5003, 0.056], ["Si", 0.4999, 0.8337, 0.0561], ["Si", 0.5009, 0.3343, 0.0554], ["Si", 0.6672, 0.6674, 0.0559], ["Si", 0.8347, 0.0012, 0.0554], ["Si", 0.6682, 0.1679, 0.0557], ["Si", 0.8338, 0.5006, 0.0554], ["Si", 0.0023, 0.8352, 0.0547], ["Si", 0.0009, 0.3347, 0.0555], ["C", 0.1667, 0.5, 0.0695], ["C", 0.3333, 0.8333, 0.0695], ["C", 0.1667, 1.0, 0.0695], ["C", 0.3333, 0.3333, 0.0695], ["C", 0.5, 0.6667, 0.0695], ["C", 0.5, 0.1667, 0.0695], ["C", 0.6667, 0.5, 0.0695], ["C", 0.8333, 0.8333, 0.0695], ["C", 0.6667, 1.0, 0.0695], ["C", 0.8333, 0.3333, 0.0695], ["C", 0.0, 0.6667, 0.0695], ["C", 0.0, 0.1667, 0.0695], ["Si", 0.1667, 0.5, 0.1113], ["Si", 0.3333, 0.8333, 0.1113], ["Si", 0.1667, 1.0, 0.1113], ["Si", 0.3333, 0.3333, 0.1113], ["Si", 0.5, 0.6667, 0.1113], ["Si", 0.5, 0.1667, 0.1113], ["Si", 0.6667, 0.5, 0.1113], ["Si", 0.8333, 0.8333, 0.1113], ["Si", 0.6667, 1.0, 0.1113], ["Si", 0.8333, 0.3333, 0.1113], ["Si", 0.0, 0.6667, 0.1113], ["Si", 0.0, 0.1667, 0.1113], ["C", 0.1667, 0.6667, 0.1253], ["C", 0.3333, 0.0, 0.1253], ["C", 0.1667, 0.1667, 0.1253], ["C", 0.3333, 0.5, 0.1253], ["C", 0.5, 0.8333, 0.1253], ["C", 0.5, 0.3333, 0.1253], ["C", 0.6667, 0.6667, 0.1253], ["C", 0.8333, 0.0, 0.1253], ["C", 0.6667, 0.1667, 0.1253], ["C", 0.8333, 0.5, 0.1253], ["C", 0.0, 0.8333, 0.1253], ["C", 0.0, 0.3333, 0.1253], ["Si", 0.1667, 0.6667, 0.167], ["Si", 0.3333, 0.0, 0.167], ["Si", 0.1667, 0.1667, 0.167], ["Si", 0.3333, 0.5, 0.167], ["Si", 0.5, 0.8333, 0.167], ["Si", 0.5, 0.3333, 0.167], ["Si", 0.6667, 0.6667, 0.167], ["Si", 0.8333, 0.0, 0.167], ["Si", 0.6667, 0.1667, 0.167], ["Si", 0.8333, 0.5, 0.167], ["Si", 0.0, 0.8333, 0.167], ["Si", 0.0, 0.3333, 0.167], ["C", 1.0, 0.5, 0.1808], ["C", 0.1667, 0.8333, 0.1808], ["C", 0.0, 0.0, 0.1808], ["C", 0.1667, 0.3333, 0.1808], ["C", 0.3333, 0.6667, 0.1808], ["C", 0.3333, 0.1667, 0.1808], ["C", 0.5, 0.5, 0.1808], ["C", 0.6667, 0.8333, 0.1808], ["C", 0.5, 1.0, 0.1808], ["C", 0.6667, 0.3333, 0.1808], ["C", 0.8333, 0.6667, 0.1808], ["C", 0.8333, 0.1667, 0.1808], ["Si", 1.0, 0.5, 0.2226], ["Si", 0.1667, 0.8333, 0.2226], ["Si", 0.0, 0.0, 0.2226], ["Si", 0.1667, 0.3333, 0.2226], ["Si", 0.3333, 0.6667, 0.2226], ["Si", 0.3333, 0.1667, 0.2226], ["Si", 0.5, 0.5, 0.2226], ["Si", 0.6667, 0.8333, 0.2226], ["Si", 0.5, 1.0, 0.2226], ["Si", 0.6667, 0.3333, 0.2226], ["Si", 0.8333, 0.6667, 0.2226], ["Si", 0.8333, 0.1667, 0.2226], ["C", 0.1667, 0.6667, 0.2366], ["C", 0.3333, 0.0, 0.2366], ["C", 0.1667, 0.1667, 0.2366], ["C", 0.3333, 0.5, 0.2366], ["C", 0.5, 0.8333, 0.2366], ["C", 0.5, 0.3333, 0.2366], ["C", 0.6667, 0.6667, 0.2366], ["C", 0.8333, 0.0, 0.2366], ["C", 0.6667, 0.1667, 0.2366], ["C", 0.8333, 0.5, 0.2366], ["C", 0.0, 0.8333, 0.2366], ["C", 0.0, 0.3333, 0.2366], ["H", 0.1667, 0.6667, 0.2602], ["H", 0.3333, 0.0, 0.2602], ["H", 0.1667, 0.1667, 0.2602], ["H", 0.3333, 0.5, 0.2602], ["H", 0.5, 0.8333, 0.2602], ["H", 0.5, 0.3333, 0.2602], ["H", 0.6667, 0.6667, 0.2602], ["H", 0.8333, 0.0, 0.2602], ["H", 0.6667, 0.1667, 0.2602], ["H", 0.8333, 0.5, 0.2602], ["H", 0.0, 0.8333, 0.2602], ["H", 0.0, 0.3333, 0.2602], ["O", 0.8021, 0.165, 0.7504], ["Al", 0.9531, 0.1866, 0.7741], ["Si", 0.047, 0.8879, 0.8885], ["N", 0.3356, 0.1836, 0.9617], ["Al", 0.1817, 0.5203, 0.9455], ["Al", 0.8439, 0.7971, 0.9376], ["Al", 0.097, 0.4689, 0.7273], ["N", 0.2969, 0.206, 0.749], ["N", 0.4067, 0.5717, 0.8935], ["Al", 0.154, 0.1668, 0.6581], ["N", 0.0082, 0.5115, 0.9605], ["Al", 0.3846, 0.1995, 0.8874], ["N", 0.1318, 0.1445, 0.6983], ["O", 0.9626, 0.1362, 0.8484], ["N", 0.6675, 0.8254, 0.6465], ["N", 0.8288, 0.6798, 0.6415], ["Al", 0.4758, 0.0611, 0.7143], ["Al", 0.4039, 0.7003, 0.7671], ["O", 0.8385, 0.319, 0.9082], ["Al", 0.3186, 0.7187, 0.711], ["Al", 0.1491, 0.8031, 0.8277], ["Al", 0.3317, 0.6971, 0.8896], ["O", 0.3458, 0.6627, 0.9632], ["N", 0.5923, 0.8548, 0.7555], ["Si", 0.491, 0.8485, 0.8327], ["Al", 0.2603, 0.3473, 0.7652], ["Al", 0.667, 0.173, 0.6588], ["Al", 0.0784, 0.2869, 0.8271], ["N", 0.8259, 0.0105, 0.7026], ["N", 0.9973, 0.004, 0.9569], ["N", 0.6064, 0.4327, 0.7504], ["N", 0.0419, 0.8086, 0.8565], ["Al", 0.8966, 0.6344, 0.8734], ["Al", 0.9176, 0.4536, 0.8202], ["Al", 0.5701, 0.5515, 0.9011], ["N", 0.4674, 0.3589, 0.9148], ["N", 0.506, 0.5129, 0.6449], ["O", 0.1006, 0.3383, 0.7508], ["N", 0.1832, 0.9034, 0.7891], ["Al", 0.5233, 0.3691, 0.6724], ["N", 0.1515, 0.5922, 0.9102], ["N", 0.4308, 0.1926, 0.8031], ["Si", 0.9835, 0.0123, 0.7163], ["N", 0.8391, 0.1747, 0.6458], ["Al", 0.4875, 0.2547, 0.7634], ["O", 0.9591, 0.3154, 0.8034], ["O", 0.9789, 0.6516, 0.686], ["Al", 0.6281, 0.4583, 0.8418], ["Al", 0.7542, 0.5389, 0.7759], ["Al", 0.3378, 0.0057, 0.6638], ["O", 0.9183, 0.939, 0.8849], ["Al", 0.1009, 0.7051, 0.7707], ["Al", 0.3313, 0.4402, 0.8634], ["O", 0.4925, 0.5144, 0.9648], ["Al", 0.0717, 0.1344, 0.8798], ["Al", 0.3956, 0.9401, 0.9365], ["Al", 0.7268, 0.7989, 0.876], ["N", 0.5017, 0.0102, 0.6433], ["Al", 0.3303, 0.2612, 0.8235], ["N", 0.328, 0.6754, 0.6442], ["Al", 0.7815, 0.0522, 0.8353], ["O", 0.8369, 0.6785, 0.9649], ["N", 0.9244, 0.6338, 0.7527], ["N", 0.9681, 0.0046, 0.7548], ["O", 0.4506, 0.098, 0.9146], ["Al", 0.1766, 0.0202, 0.9436], ["O", 0.0409, 0.2434, 0.9058], ["N", 0.7349, 0.4266, 0.8102], ["N", 0.6539, 0.1285, 0.6976], ["Si", 0.3066, 0.2304, 0.7111], ["O", 0.3064, 0.1531, 0.6414], ["N", 0.7108, 0.6094, 0.8687], ["Al", 0.0338, 0.4326, 0.8853], ["N", 0.9091, 0.473, 0.862], ["N", 0.0896, 0.6256, 0.8087], ["O", 0.5137, 0.0113, 0.9655], ["N", 0.6928, 0.5625, 0.6888], ["N", 0.6464, 0.8755, 0.8502], ["N", 0.1805, 0.0462, 0.903], ["O", 0.4092, 0.5299, 0.7661], ["N", 0.5289, 0.9996, 0.81], ["O", 0.738, 0.1877, 0.845], ["Al", 0.476, 0.836, 0.6641], ["N", 0.2321, 0.6624, 0.748], ["N", 0.178, 0.3493, 0.9592], ["Al", 0.7419, 0.3016, 0.8747], ["O", 0.9652, 0.8612, 0.7008], ["O", 0.4444, 0.8287, 0.9171], ["N", 0.3953, 0.4106, 0.6997], ["N", 0.1836, 0.5424, 0.6911], ["N", 0.1656, 0.8435, 0.6452], ["N", 0.4591, 0.4591, 0.8297], ["N", 0.4957, 0.0814, 0.7546], ["Al", 0.8701, 0.6765, 0.7171], ["Al", 0.1513, 0.6657, 0.6631], ["Al", 0.6471, 0.8341, 0.7178], ["N", 0.9909, 0.5009, 0.6439], ["N", 0.1703, 0.341, 0.6463], ["Al", 0.3449, 0.5263, 0.6718], ["N", 0.2568, 0.2376, 0.8614], ["Si", 0.8043, 0.1604, 0.7138], ["O", 0.7227, 0.7279, 0.7324], ["Al", 0.01, 0.1827, 0.9433], ["N", 0.5614, 0.276, 0.8623], ["Si", 0.6679, 0.6571, 0.6578], ["Al", 0.5897, 0.2029, 0.8258], ["N", 0.1979, 0.8565, 0.9561], ["O", 0.9436, 0.3194, 0.7032], ["N", 0.1659, 0.2262, 0.7982], ["Al", 0.8371, 0.3423, 0.9463], ["Al", 0.0248, 0.3678, 0.6651], ["Al", 0.2376, 0.615, 0.8282], ["N", 0.9594, 0.7407, 0.9121], ["Al", 0.7688, 0.8548, 0.7704], ["Al", 0.1471, 0.0577, 0.775], ["Al", 0.0613, 0.6793, 0.9352], ["Al", 0.9974, 0.827, 0.6624], ["Al", 0.5183, 0.5967, 0.802], ["O", 0.8008, 0.0254, 0.7953], ["N", 0.6773, 0.3324, 0.9615], ["O", 0.8633, 0.1947, 0.9622], ["Al", 0.6311, 0.0299, 0.772], ["N", 0.6663, 0.3438, 0.647], ["N", 0.3534, 0.8839, 0.6928], ["N", 0.4143, 0.1733, 0.6924], ["O", 0.7063, 0.6879, 0.7909], ["N", 0.9924, 0.9963, 0.6448], ["Al", 0.8347, 0.5229, 0.6613], ["N", 0.3266, 0.7843, 0.8523], ["Al", 0.5678, 0.5312, 0.7231], ["N", 0.1663, 0.4485, 0.851], ["N", 0.4192, 0.6988, 0.8077], ["N", 0.4878, 0.7178, 0.6959], ["Al", 0.5319, 0.7459, 0.9376], ["Al", 0.3549, 0.3609, 0.946], ["Al", 0.514, 0.2461, 0.94], ["O", 0.6592, 0.8413, 0.9657], ["Al", 0.8293, 0.0031, 0.6597], ["Al", 0.3833, 0.0121, 0.789], ["N", 0.677, 0.7413, 0.916]]}, "structure_after_r2scan": {"lattice_angstrom": [[9.228, 5.328, 0.0], [-9.228, 5.328, 0.0], [0.0, 0.0, 45.237]], "sites_fractional": [["Si", 0.9955, 0.4969, 0.6059], ["Si", 0.1641, 0.8319, 0.6065], ["Si", 0.9948, 0.995, 0.6058], ["Si", 0.1656, 0.3349, 0.6073], ["Si", 0.3288, 0.6647, 0.6068], ["Si", 0.3266, 0.1623, 0.6046], ["Si", 0.4947, 0.4977, 0.6062], ["Si", 0.6622, 0.8278, 0.6064], ["Si", 0.4982, 0.9984, 0.6055], ["Si", 0.6627, 0.3329, 0.6075], ["Si", 0.8309, 0.6671, 0.6035], ["Si", 0.8341, 0.1674, 0.6068], ["C", 0.1628, 0.6653, 0.5922], ["C", 0.3309, 0.9981, 0.5919], ["C", 0.1616, 0.1653, 0.5922], ["C", 0.3304, 0.4988, 0.5923], ["C", 0.498, 0.8313, 0.5923], ["C", 0.4957, 0.3306, 0.5929], ["C", 0.6621, 0.6639, 0.5913], ["C", 0.8291, 0.9974, 0.5927], ["C", 0.6664, 0.1678, 0.5927], ["C", 0.8291, 0.4978, 0.5919], ["C", 0.9992, 0.8329, 0.5913], ["C", 0.999, 0.3322, 0.5922], ["Si", 0.1659, 0.6664, 0.5505], ["Si", 0.3327, 0.9992, 0.5501], ["Si", 0.1654, 0.1666, 0.5503], ["Si", 0.3325, 0.4996, 0.5505], ["Si", 0.4999, 0.8327, 0.5504], ["Si", 0.4995, 0.3328, 0.5505], ["Si", 0.6652, 0.6662, 0.5498], ["Si", 0.8323, 0.9994, 0.5504], ["Si", 0.6671, 0.1673, 0.5506], ["Si", 0.8324, 0.499, 0.5502], ["Si", 0.0004, 0.8335, 0.5498], ["Si", 0.0001, 0.3331, 0.5504], ["C", 0.1667, 0.5, 0.5363], ["C", 0.3333, 0.8333, 0.5363], ["C", 0.1667, 1.0, 0.5363], ["C", 0.3333, 0.3333, 0.5363], ["C", 0.5, 0.6667, 0.5363], ["C", 0.5, 0.1667, 0.5363], ["C", 0.6667, 0.5, 0.5363], ["C", 0.8333, 0.8333, 0.5363], ["C", 0.6667, 1.0, 0.5363], ["C", 0.8333, 0.3333, 0.5363], ["C", 0.0, 0.6667, 0.5363], ["C", 0.0, 0.1667, 0.5363], ["Si", 0.1667, 0.5, 0.4945], ["Si", 0.3333, 0.8333, 0.4945], ["Si", 0.1667, 1.0, 0.4945], ["Si", 0.3333, 0.3333, 0.4945], ["Si", 0.5, 0.6667, 0.4945], ["Si", 0.5, 0.1667, 0.4945], ["Si", 0.6667, 0.5, 0.4945], ["Si", 0.8333, 0.8333, 0.4945], ["Si", 0.6667, 1.0, 0.4945], ["Si", 0.8333, 0.3333, 0.4945], ["Si", 0.0, 0.6667, 0.4945], ["Si", 0.0, 0.1667, 0.4945], ["C", 0.1667, 0.6667, 0.4805], ["C", 0.3333, 0.0, 0.4805], ["C", 0.1667, 0.1667, 0.4805], ["C", 0.3333, 0.5, 0.4805], ["C", 0.5, 0.8333, 0.4805], ["C", 0.5, 0.3333, 0.4805], ["C", 0.6667, 0.6667, 0.4805], ["C", 0.8333, 0.0, 0.4805], ["C", 0.6667, 0.1667, 0.4805], ["C", 0.8333, 0.5, 0.4805], ["C", 0.0, 0.8333, 0.4805], ["C", 0.0, 0.3333, 0.4805], ["Si", 0.1667, 0.6667, 0.4388], ["Si", 0.3333, 0.0, 0.4388], ["Si", 0.1667, 0.1667, 0.4388], ["Si", 0.3333, 0.5, 0.4388], ["Si", 0.5, 0.8333, 0.4388], ["Si", 0.5, 0.3333, 0.4388], ["Si", 0.6667, 0.6667, 0.4388], ["Si", 0.8333, 0.0, 0.4388], ["Si", 0.6667, 0.1667, 0.4388], ["Si", 0.8333, 0.5, 0.4388], ["Si", 0.0, 0.8333, 0.4388], ["Si", 0.0, 0.3333, 0.4388], ["C", 1.0, 0.5, 0.425], ["C", 0.1667, 0.8333, 0.425], ["C", 0.0, 0.0, 0.425], ["C", 0.1667, 0.3333, 0.425], ["C", 0.3333, 0.6667, 0.425], ["C", 0.3333, 0.1667, 0.425], ["C", 0.5, 0.5, 0.425], ["C", 0.6667, 0.8333, 0.425], ["C", 0.5, 1.0, 0.425], ["C", 0.6667, 0.3333, 0.425], ["C", 0.8333, 0.6667, 0.425], ["C", 0.8333, 0.1667, 0.425], ["Si", 1.0, 0.5, 0.3832], ["Si", 0.1667, 0.8333, 0.3832], ["Si", 0.0, 0.0, 0.3832], ["Si", 0.1667, 0.3333, 0.3832], ["Si", 0.3333, 0.6667, 0.3832], ["Si", 0.3333, 0.1667, 0.3832], ["Si", 0.5, 0.5, 0.3832], ["Si", 0.6667, 0.8333, 0.3832], ["Si", 0.5, 1.0, 0.3832], ["Si", 0.6667, 0.3333, 0.3832], ["Si", 0.8333, 0.6667, 0.3832], ["Si", 0.8333, 0.1667, 0.3832], ["C", 0.1667, 0.6667, 0.3692], ["C", 0.3333, 0.0, 0.3692], ["C", 0.1667, 0.1667, 0.3692], ["C", 0.3333, 0.5, 0.3692], ["C", 0.5, 0.8333, 0.3692], ["C", 0.5, 0.3333, 0.3692], ["C", 0.6667, 0.6667, 0.3692], ["C", 0.8333, 0.0, 0.3692], ["C", 0.6667, 0.1667, 0.3692], ["C", 0.8333, 0.5, 0.3692], ["C", 0.0, 0.8333, 0.3692], ["C", 0.0, 0.3333, 0.3692], ["H", 0.1667, 0.6667, 0.3456], ["H", 0.3333, 0.0, 0.3456], ["H", 0.1667, 0.1667, 0.3456], ["H", 0.3333, 0.5, 0.3456], ["H", 0.5, 0.8333, 0.3456], ["H", 0.5, 0.3333, 0.3456], ["H", 0.6667, 0.6667, 0.3456], ["H", 0.8333, 0.0, 0.3456], ["H", 0.6667, 0.1667, 0.3456], ["H", 0.8333, 0.5, 0.3456], ["H", 0.0, 0.8333, 0.3456], ["H", 0.0, 0.3333, 0.3456], ["Si", 0.001, 0.5026, 0.9996], ["Si", 0.1765, 0.8363, 0.9969], ["Si", 0.9987, 0.9963, 0.9974], ["Si", 0.1707, 0.335, 0.9996], ["Si", 0.3386, 0.666, 0.0008], ["Si", 0.3355, 0.1683, 0.0001], ["Si", 0.5033, 0.5037, 0.0006], ["Si", 0.6659, 0.8336, 0.0011], ["Si", 0.505, 0.0015, 0.0011], ["Si", 0.6689, 0.3331, 0.9989], ["Si", 0.8345, 0.6665, 0.0006], ["Si", 0.8377, 0.1679, 0.0003], ["C", 0.1707, 0.6686, 0.0125], ["C", 0.3364, 0.0016, 0.0135], ["C", 0.1654, 0.1653, 0.0128], ["C", 0.3349, 0.4995, 0.0146], ["C", 0.5003, 0.833, 0.0148], ["C", 0.5027, 0.3351, 0.0135], ["C", 0.669, 0.6683, 0.0145], ["C", 0.836, 0.0005, 0.013], ["C", 0.6718, 0.1677, 0.0141], ["C", 0.8348, 0.5002, 0.0138], ["C", 0.0062, 0.8347, 0.0122], ["C", 0.0036, 0.3358, 0.0135], ["Si", 0.1672, 0.6675, 0.0551], ["Si", 0.333, 0.9997, 0.0553], ["Si", 0.1658, 0.166, 0.0551], ["Si", 0.3331, 0.4995, 0.0559], ["Si", 0.4996, 0.8328, 0.056], ["Si", 0.5007, 0.3336, 0.0553], ["Si", 0.6667, 0.6664, 0.0558], ["Si", 0.8342, 0.0002, 0.0553], ["Si", 0.6679, 0.1669, 0.0556], ["Si", 0.8333, 0.4996, 0.0554], ["Si", 0.002, 0.8343, 0.0547], ["Si", 0.0007, 0.3339, 0.0554], ["C", 0.1667, 0.5, 0.0695], ["C", 0.3333, 0.8333, 0.0695], ["C", 0.1667, 1.0, 0.0695], ["C", 0.3333, 0.3333, 0.0695], ["C", 0.5, 0.6667, 0.0695], ["C", 0.5, 0.1667, 0.0695], ["C", 0.6667, 0.5, 0.0695], ["C", 0.8333, 0.8333, 0.0695], ["C", 0.6667, 1.0, 0.0695], ["C", 0.8333, 0.3333, 0.0695], ["C", 0.0, 0.6667, 0.0695], ["C", 0.0, 0.1667, 0.0695], ["Si", 0.1667, 0.5, 0.1113], ["Si", 0.3333, 0.8333, 0.1113], ["Si", 0.1667, 1.0, 0.1113], ["Si", 0.3333, 0.3333, 0.1113], ["Si", 0.5, 0.6667, 0.1113], ["Si", 0.5, 0.1667, 0.1113], ["Si", 0.6667, 0.5, 0.1113], ["Si", 0.8333, 0.8333, 0.1113], ["Si", 0.6667, 1.0, 0.1113], ["Si", 0.8333, 0.3333, 0.1113], ["Si", 0.0, 0.6667, 0.1113], ["Si", 0.0, 0.1667, 0.1113], ["C", 0.1667, 0.6667, 0.1253], ["C", 0.3333, 0.0, 0.1253], ["C", 0.1667, 0.1667, 0.1253], ["C", 0.3333, 0.5, 0.1253], ["C", 0.5, 0.8333, 0.1253], ["C", 0.5, 0.3333, 0.1253], ["C", 0.6667, 0.6667, 0.1253], ["C", 0.8333, 0.0, 0.1253], ["C", 0.6667, 0.1667, 0.1253], ["C", 0.8333, 0.5, 0.1253], ["C", 0.0, 0.8333, 0.1253], ["C", 0.0, 0.3333, 0.1253], ["Si", 0.1667, 0.6667, 0.167], ["Si", 0.3333, 0.0, 0.167], ["Si", 0.1667, 0.1667, 0.167], ["Si", 0.3333, 0.5, 0.167], ["Si", 0.5, 0.8333, 0.167], ["Si", 0.5, 0.3333, 0.167], ["Si", 0.6667, 0.6667, 0.167], ["Si", 0.8333, 0.0, 0.167], ["Si", 0.6667, 0.1667, 0.167], ["Si", 0.8333, 0.5, 0.167], ["Si", 0.0, 0.8333, 0.167], ["Si", 0.0, 0.3333, 0.167], ["C", 1.0, 0.5, 0.1808], ["C", 0.1667, 0.8333, 0.1808], ["C", 0.0, 0.0, 0.1808], ["C", 0.1667, 0.3333, 0.1808], ["C", 0.3333, 0.6667, 0.1808], ["C", 0.3333, 0.1667, 0.1808], ["C", 0.5, 0.5, 0.1808], ["C", 0.6667, 0.8333, 0.1808], ["C", 0.5, 1.0, 0.1808], ["C", 0.6667, 0.3333, 0.1808], ["C", 0.8333, 0.6667, 0.1808], ["C", 0.8333, 0.1667, 0.1808], ["Si", 1.0, 0.5, 0.2226], ["Si", 0.1667, 0.8333, 0.2226], ["Si", 0.0, 0.0, 0.2226], ["Si", 0.1667, 0.3333, 0.2226], ["Si", 0.3333, 0.6667, 0.2226], ["Si", 0.3333, 0.1667, 0.2226], ["Si", 0.5, 0.5, 0.2226], ["Si", 0.6667, 0.8333, 0.2226], ["Si", 0.5, 1.0, 0.2226], ["Si", 0.6667, 0.3333, 0.2226], ["Si", 0.8333, 0.6667, 0.2226], ["Si", 0.8333, 0.1667, 0.2226], ["C", 0.1667, 0.6667, 0.2366], ["C", 0.3333, 0.0, 0.2366], ["C", 0.1667, 0.1667, 0.2366], ["C", 0.3333, 0.5, 0.2366], ["C", 0.5, 0.8333, 0.2366], ["C", 0.5, 0.3333, 0.2366], ["C", 0.6667, 0.6667, 0.2366], ["C", 0.8333, 0.0, 0.2366], ["C", 0.6667, 0.1667, 0.2366], ["C", 0.8333, 0.5, 0.2366], ["C", 0.0, 0.8333, 0.2366], ["C", 0.0, 0.3333, 0.2366], ["H", 0.1667, 0.6667, 0.2602], ["H", 0.3333, 0.0, 0.2602], ["H", 0.1667, 0.1667, 0.2602], ["H", 0.3333, 0.5, 0.2602], ["H", 0.5, 0.8333, 0.2602], ["H", 0.5, 0.3333, 0.2602], ["H", 0.6667, 0.6667, 0.2602], ["H", 0.8333, 0.0, 0.2602], ["H", 0.6667, 0.1667, 0.2602], ["H", 0.8333, 0.5, 0.2602], ["H", 0.0, 0.8333, 0.2602], ["H", 0.0, 0.3333, 0.2602], ["O", 0.7967, 0.146, 0.7505], ["Al", 0.9477, 0.1668, 0.7742], ["Si", 0.0431, 0.8698, 0.8885], ["N", 0.3328, 0.1742, 0.9619], ["Al", 0.1791, 0.509, 0.9457], ["Al", 0.8402, 0.7819, 0.9371], ["Al", 0.0962, 0.4528, 0.7275], ["N", 0.292, 0.1865, 0.7491], ["N", 0.4031, 0.5548, 0.8923], ["Al", 0.1513, 0.1581, 0.6583], ["N", 0.0055, 0.501, 0.9607], ["Al", 0.3823, 0.1837, 0.8874], ["N", 0.1279, 0.1299, 0.6985], ["O", 0.9582, 0.1171, 0.8486], ["N", 0.6641, 0.8165, 0.6467], ["N", 0.8255, 0.6715, 0.6418], ["Al", 0.472, 0.0454, 0.7143], ["Al", 0.3991, 0.6806, 0.7673], ["O", 0.8314, 0.3003, 0.9085], ["Al", 0.3155, 0.7037, 0.7111], ["Al", 0.1469, 0.7834, 0.828], ["Al", 0.3294, 0.6807, 0.8895], ["O", 0.3413, 0.6536, 0.9636], ["N", 0.587, 0.8353, 0.7557], ["Si", 0.4869, 0.8289, 0.8325], ["Al", 0.2546, 0.3268, 0.7654], ["Al", 0.6641, 0.1635, 0.659], ["Al", 0.0735, 0.2667, 0.8271], ["N", 0.8208, 0.9962, 0.7027], ["N", 0.9963, 0.995, 0.9572], ["N", 0.6022, 0.4136, 0.7507], ["N", 0.0393, 0.7894, 0.8566], ["Al", 0.8925, 0.6152, 0.8732], ["Al", 0.9134, 0.4339, 0.8203], ["Al", 0.5656, 0.5353, 0.9008], ["N", 0.4639, 0.3441, 0.9149], ["N", 0.5025, 0.5032, 0.6449], ["O", 0.0961, 0.3204, 0.7511], ["N", 0.1784, 0.8836, 0.7893], ["Al", 0.5165, 0.3553, 0.6719], ["N", 0.1486, 0.5773, 0.9101], ["N", 0.4263, 0.1724, 0.8032], ["Si", 0.9785, 0.9983, 0.7163], ["N", 0.8366, 0.1668, 0.646], ["Al", 0.4829, 0.2351, 0.7636], ["O", 0.9533, 0.2937, 0.8035], ["O", 0.9752, 0.6394, 0.6864], ["Al", 0.6238, 0.439, 0.8419], ["Al", 0.7508, 0.5197, 0.7761], ["Al", 0.3348, 0.9927, 0.664], ["O", 0.9146, 0.9205, 0.8849], ["Al", 0.0964, 0.6862, 0.7709], ["Al", 0.327, 0.4213, 0.8628], ["O", 0.4885, 0.5071, 0.9645], ["Al", 0.068, 0.1167, 0.88], ["Al", 0.3923, 0.9249, 0.9367], ["Al", 0.7229, 0.7808, 0.8758], ["N", 0.4991, 0.0002, 0.6437], ["Al", 0.3257, 0.2404, 0.8235], ["N", 0.3238, 0.6646, 0.6444], ["Al", 0.7778, 0.0335, 0.8352], ["O", 0.836, 0.6697, 0.9652], ["N", 0.9206, 0.6182, 0.7529], ["N", 0.9635, 0.9878, 0.7546], ["O", 0.4452, 0.0824, 0.915], ["Al", 0.1747, 0.0096, 0.9436], ["O", 0.0383, 0.2295, 0.9057], ["N", 0.7307, 0.4068, 0.8103], ["N", 0.6512, 0.1183, 0.6978], ["Si", 0.3028, 0.214, 0.7114], ["O", 0.3057, 0.1483, 0.6416], ["N", 0.7072, 0.5915, 0.8687], ["Al", 0.0312, 0.4149, 0.8855], ["N", 0.9054, 0.4533, 0.8621], ["N", 0.0853, 0.6055, 0.8087], ["O", 0.5096, 0.0017, 0.9656], ["N", 0.6895, 0.55, 0.6886], ["N", 0.6422, 0.8568, 0.8501], ["N", 0.1761, 0.029, 0.9028], ["O", 0.4021, 0.5091, 0.7663], ["N", 0.5241, 0.9793, 0.8098], ["O", 0.7317, 0.1665, 0.8453], ["Al", 0.4743, 0.8241, 0.6639], ["N", 0.2285, 0.6438, 0.748], ["N", 0.1759, 0.3393, 0.9594], ["Al", 0.7374, 0.2822, 0.8747], ["O", 0.9583, 0.8473, 0.7006], ["O", 0.4408, 0.8127, 0.9172], ["N", 0.392, 0.3946, 0.6997], ["N", 0.1793, 0.5289, 0.6912], ["N", 0.162, 0.8342, 0.6456], ["N", 0.4546, 0.4384, 0.8297], ["N", 0.4906, 0.0622, 0.7546], ["Al", 0.8675, 0.6627, 0.7174], ["Al", 0.1485, 0.6559, 0.6635], ["Al", 0.6418, 0.8155, 0.718], ["N", 0.9872, 0.4925, 0.6441], ["N", 0.1676, 0.3323, 0.6465], ["Al", 0.34, 0.5137, 0.6712], ["N", 0.2527, 0.2189, 0.8614], ["Si", 0.8, 0.1462, 0.714], ["O", 0.7187, 0.7106, 0.7325], ["Al", 0.0078, 0.1722, 0.9434], ["N", 0.5574, 0.2571, 0.8624], ["Si", 0.6634, 0.6459, 0.6581], ["Al", 0.5849, 0.183, 0.8259], ["N", 0.1953, 0.8461, 0.9562], ["O", 0.9415, 0.3037, 0.7035], ["N", 0.1608, 0.2052, 0.7983], ["Al", 0.8333, 0.3311, 0.9464], ["Al", 0.0203, 0.3577, 0.6651], ["Al", 0.2332, 0.5952, 0.8282], ["N", 0.9545, 0.7227, 0.9121], ["Al", 0.7629, 0.8351, 0.7706], ["Al", 0.1422, 0.0377, 0.7749], ["Al", 0.0589, 0.6668, 0.9353], ["Al", 0.9937, 0.818, 0.6623], ["Al", 0.5132, 0.5755, 0.8019], ["O", 0.7969, 0.005, 0.7953], ["N", 0.6739, 0.3222, 0.9616], ["O", 0.8623, 0.1863, 0.9626], ["Al", 0.6252, 0.0107, 0.7719], ["N", 0.6633, 0.3344, 0.6472], ["N", 0.3491, 0.8686, 0.6929], ["N", 0.4092, 0.1567, 0.6925], ["O", 0.7015, 0.6688, 0.7912], ["N", 0.9895, 0.988, 0.6448], ["Al", 0.8309, 0.5135, 0.6615], ["N", 0.3217, 0.766, 0.852], ["Al", 0.5655, 0.5117, 0.7231], ["N", 0.1614, 0.429, 0.8508], ["N", 0.4151, 0.6786, 0.8079], ["N", 0.4845, 0.7043, 0.6954], ["Al", 0.5302, 0.7328, 0.9382], ["Al", 0.3534, 0.3508, 0.9459], ["Al", 0.5098, 0.2309, 0.9402], ["O", 0.6567, 0.8323, 0.9657], ["Al", 0.826, 0.9941, 0.6596], ["Al", 0.3783, 0.9924, 0.789], ["N", 0.6721, 0.7251, 0.916]]}, "definitions": "The barrier for holes is the channel's valence edge less the insulator's, and that for electrons is the insulator's conduction edge less the channel's. By our own rule, the glass's valence edge passes over one filled level for every 20 anions, which in oxides usually puts it 0.2 to 0.7 eV under the highest, and with nitrogen can put it further. Its conduction edge passes over up to as many empty levels that are spread over fewer than ten atoms.", "run_times": ["r²SCAN and HSE06 on the channel's crystal (8 atoms): 8 s on 16 vCPUs (Intel Xeon).", "melt, quench and vibrations of the glass with PET-MAD, 6 runs (131 atoms): 1,209 to 3,843 s each on 4 vCPUs (AMD EPYC, Intel Xeon).", "r²SCAN relaxation of the glass in the DFT code, 6 runs (131 atoms): 107 to 351 s each on 16 vCPUs (AMD EPYC, Intel Xeon).", "levels of the glass in the DFT code, once with HSE06 and twice with dielectric-dependent PBE0, 6 runs (131 atoms): 126 to 212 s each on 16 vCPUs (AMD EPYC, Intel Xeon).", "melt and quench of the insulator on the channel with PET-MAD, 10 runs (308 atoms): 922 to 2,103 s each on 16 vCPUs (AMD EPYC, Intel Xeon).", "r²SCAN relaxation of the stack in the DFT code, 10 runs (404 atoms): 132 to 825 s each on 16 vCPUs (AMD EPYC, Intel Xeon)."]}